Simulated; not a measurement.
{"formula": "CmSi2", "space_group": "I4_1/amd", "property": "surface energy and work function", "of": {"face": "(0 0 1)", "termination": "Si, with Cm at 1.15 Å beneath it as cut"}, "method": {"name": "r²SCAN on a slab", "program": "dft", "known_error": "In our r²SCAN tests on four faces of Fe and Ni, work functions were 0.25 to 1.0 eV too low, and Fe's mean surface energy matched measurement; other magnets' are untested."}, "notes": ["The slab was started in the crystal's magnetic order, and no other was tried at the face.", "The surface stress is rough: in our test on one face of a metal, it went from 0.8 to 1.9 N/m with the mesh and the thickness.", "The moments are sizes, for each element's outermost atoms, however deep those lie. Each is within a sphere whose radius is about 0.4 of its atom's shortest bond, so a change in that bond at the face changes the value by that alone.", "The cut breaks 24.3 Cm–Si (3.12 Å) and 12.1 Si–Si (2.35 Å) bonds per nm², for the two new faces together.", "The slab is bare and stoichiometric. A learned potential (PET-OMat, with Pu for Cm) chose its cut and starting positions, from which r²SCAN relaxed it. A reconstruction may have been missed, and no other thickness was tried.", "The values leave out spin–orbit coupling.", "The remaining notes are on the crystal's structure and ground state.", "A real form can lie above another if it is made at high pressure or temperature. DFT can also misrank two forms, as r²SCAN puts rutile above anatase, and hcp Co above bcc.", "Nearly all the compounds of Cm from which the hull is built are copies of like elements' compounds, so a missing competing phase is likelier than usual.", "r²SCAN can choose the wrong magnetic order in a metal."], "caution": "The crystal's structure or ground state is in some doubt; see the notes after the results.", "values": {"surface_energy_J_per_m2": 1.0, "work_function_eV": 4.55, "tensile_surface_stress_averaged_over_directions_N_per_m": 0.0, "outer_atoms_move_out_from_slab_middle_A": {"Si": -0.12}, "moment_within_spheres_of_topmost_atoms_μB": {"Cm": 6.83}, "their_moment_within_spheres_in_the_crystal_μB": {"Cm": 6.79}}, "structure": {"origin_choice": 2, "cell": {"a": 4.06, "c": 14.115}, "sites": [["Cm", "4a", 0, 0.75, 0.125], ["Si", "8e", 0, 0.25, 0.2917]], "relaxed_in": "r²SCAN", "starting_structure": "a measured one from the Crystallography Open Database", "slab": {"atoms": 24, "thickness_A": 14.1, "surface_cell": {"a": 4.03, "b": 8.18, "gamma": 90.0}}}, "ground_state": {"method": "r²SCAN", "program": "dft", "energy_above_hull_meV_per_atom": 16, "magnetic_order": "antiferromagnetic"}, "notes_on_the_results": {"notes": ["The remaining notes are on the crystal's structure and ground state.", "Its volume ends 8% larger than in the measured structure from which it began, which is beyond the usual error.", "Another structure of this formula, one built by analogy with a form of GdSi₂, in space group P6/mmm, lies 16 meV per atom below the crystal.", "In its magnetic order, a distortion strains the crystal by up to 1.4% and shifts atoms by up to 0.03 Å, which is averaged out in the structure that is given."]}, "run_times": {"this_property": ["The learned potential PET-OMat, first guess at the structure, which DFT may not use (12 atoms): 10 s on 4 vCPUs (AMD EPYC).", "The learned potential PET-OMat, screening and relaxations of candidate slabs, 3 runs (at most 96 atoms): from 35 s (1 face) to 2.2 min (12 faces) on 16 vCPUs (AMD EPYC), summing to 3.5 min.", "r²SCAN relaxation in a fixed cell, 3 runs (spin-polarised, cell with vacuum): from 2.0 min (24 atoms, 45 k-points, 5 steps) to 12 min (48 atoms, 16 k-points, 6 steps) on 16 vCPUs (AMD EPYC), summing to 21 min.", "r²SCAN single point, 6 runs (spin-polarised): from 90 s (12 atoms, 1,008 k-points) to 8.0 min (48 atoms, 36 k-points, cell with vacuum) on 16 vCPUs (AMD EPYC), summing to 18 min.", "Together these used 11 vCPU-hours.", "These runs were for 3 cuts of its faces together."]}}